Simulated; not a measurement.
{"formula": "Cu2MnTiS4", "space_group": "I-42m", "property": "band gap", "method": {"name": "HSE06, without phonons or spin–orbit coupling", "program": "dft", "known_error": "In our tests on 44 magnetic insulators of 3d metals, HSE06 missed the measured gap, mostly an edge of absorption, by 0.7 eV on average, and was usually too wide."}, "notes": ["Whether the gap is direct is judged in the zone of the magnetic cell, which is twice as large as the crystal's primitive cell and folds its bands.", "The remaining notes are on the crystal's structure and ground state.", "r²SCAN can choose the wrong magnetic order, or give one to a crystal that really has none."], "structure": {"cell": {"a": 5.406, "c": 10.54}, "sites": [["Cu", "4d", 0, 0.5, 0.25], ["Mn", "2a", 0, 0, 0], ["Ti", "2b", 0, 0, 0.5], ["S", "8i", 0.2414, 0.2414, 0.3708]], "relaxed_in": "r²SCAN", "starting_structure": "a calculated one from the Alexandria database"}, "values": {"band_gap_eV": 1.93, "gap_type": "direct", "least_direct_gap_eV": 1.93}, "ground_state": {"method": "r²SCAN", "program": "dft", "energy_above_hull_meV_per_atom": 36, "band_gap_eV": 1.01, "magnetic_order": "antiferromagnetic"}, "run_times": {"this_property": ["HSE06 single point with band energies (16 atoms, 36 k-points, bands at 4 k-points, spin-polarised): 82 s on 16 vCPUs (AMD EPYC)."]}}